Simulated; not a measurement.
{"formula": "AgVF5", "space_group": "C2/c", "property": "altermagnetism and spin splitting", "method": {"name": "r²SCAN+U (U = 1 eV on V)", "program": "dft", "known_error": "Its classing of a given order agreed with a second analysis for all 137 antiferromagnets in our tests, and r²SCAN overstated the largest splitting by 40% in the one metal that we set against photoemission (Yang et al., arXiv:2405.12575)."}, "notes": ["These values belong to the calculated collinear order, which may well not be the real one, and another order would have others.", "The remaining notes are on the crystal's structure and ground state.", "In our tests on five chlorides and bromides, the gap in r²SCAN with a U was up to 1.5 eV too narrow. We have tested no fluoride, whose gap may be several eV too narrow.", "r²SCAN+U can choose the wrong magnetic order, or give one to a crystal that really has none.", "A U can give moments to a compound with one d electron that really has none, as it does the metal SrVO₃, and VO₂, whose ions really pair."], "caution": "Some of these results are doubtful; see the notes after them.", "values": {"is_altermagnet": true, "largest_spin_moment_within_a_sphere_μB": 0.78, "wave_type": "d", "mean_splitting_in_the_top_1_eV_of_filled_states_eV": 0.005, "mean_splitting_in_the_bottom_1_eV_of_empty_states_eV": 0.008, "largest_splitting_in_those_filled_states_eV": 0.04, "is_clearly_below_other_sorts_of_order": false, "best_other_order_less_best_altermagnet_meV_per_magnetic_atom": 0.0}, "structure": {"cell": {"a": 7.625, "b": 8.066, "c": 7.473, "beta": 118.1}, "sites": [["Ag", "4a", 0, 0, 0], ["V", "4b", 0, 0.5, 0], ["F", "4e", 0, 0.4363, 0.25], ["F", "8f", 0.0462, 0.2913, 0.9612], ["F", "8f", 0.2265, 0.0378, 0.3585]], "relaxed_in": "r²SCAN+U (U = 1 eV on V)", "starting_structure": "a guess, made by putting other elements into another crystal's structure, and relaxing or resizing it with learned potentials"}, "ground_state": {"method": "r²SCAN+U", "program": "dft", "energy_above_hull_meV_per_atom": 0, "magnetic_order": "antiferromagnetic"}, "notes_on_the_results": {"notes": ["In the calculated order, spins are opposed in all of the V–V pairs at 3.74 Å. The real crystal's pattern can be another.", "It is an altermagnet, of d-wave type. No translation or inversion takes one spin's atoms to the other's, but a twofold rotation does. So the two spins' bands are split, with a sign that changes across two surfaces through Γ. Of the orders that were searched, the best that isn't an altermagnet lies within 1 meV per V of it, which is too close to rank. That compares the best order of each sort on the structure and k-points of the search's rougher runs, and so leaves out what each gains by relaxing. An order that alternates from cell to cell is no altermagnet. For each of the 5 distinct ways to double the cell, the one that is most like this order was also run, with no atom moved from this order's own relaxed structure. The lowest of those, which alternates across the (010) planes, lies within 1 meV per V of it, which is too close to rank. The energy that is given for the best other order counts the lowest of the doubled cells too.", "The splittings leave out spin–orbit coupling, and are between each band and the same band of the other spin at its k-point. A mean splitting is over a mesh of 1,009 k-points that is skewed to keep off the planes where symmetry allows no splitting. The largest splitting found in the top 1 eV of the filled states is 0.040 eV, between −0.49 and −0.45 eV from the valence top, at a point near k = (0.13, 0.4, −0.53). Bands are paired in order of energy, which understates a splitting where they cross. Here k is in the reciprocal axes of the conventional cell."]}, "run_times": {"this_property": ["r²SCAN+U single point with band energies (14 atoms, 180 k-points, bands at 504 k-points, spin-polarised): 72 s on 16 vCPUs (AMD EPYC).", "r²SCAN+U single point, 6 runs (spin-polarised): from 9 s (14 atoms, 128 k-points) to 37 s (28 atoms, 64 k-points) on 16 vCPUs (AMD EPYC), summing to 2.8 min.", "Together these used 63 vCPU-minutes."]}}